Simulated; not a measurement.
{"formula": "NbV3Ga2", "space_group": "C2/m", "property": "magnetic ground state among collinear orders", "method": {"name": "r²SCAN", "program": "dft", "known_error": "On metals of V to Ni other than oxides and halides in our tests, it told rightly whether a magnet has a net moment or is an antiferromagnet in 82 of 96, made strong magnets' net moments 14% too large on average, and gave moments to 13 of 22 that have no magnetic order. Its competing phases and elements may have used any of our builds. Put on one zero, their energies agreed within 0.13 meV per atom in nine of ten, but about one magnetic run in fifty ended in another state."}, "values": {"magnetic_order": "none", "kind_of_order_is_decided_in_this_method": true, "net_moment_μB_per_formula_unit": 0.0}, "structure": {"cell": {"a": 12.643, "b": 4.254, "c": 8.759, "beta": 132}, "sites": [["Nb", "4i", 0.0885, 0, 0.4644], ["V", "4i", 0.079, 0, 0.9383], ["V", "4i", 0.2618, 0, 0.8702], ["V", "4i", 0.426, 0, 0.8018], ["Ga", "4i", 0.2266, 0, 0.329], ["Ga", "4i", 0.3981, 0, 0.2594]], "relaxed_in": "r²SCAN", "starting_structure": "a calculated one from the Alexandria database"}, "ground_state": {"method": "r²SCAN", "program": "dft", "energy_above_hull_meV_per_atom": 121}, "notes_on_the_results": {"notes": ["No lower state came from starting with parallel or opposed spins."]}}